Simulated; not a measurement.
{"formula": "LiCeSi2", "space_group": "Pnma", "property": "magnetic ground state among collinear orders", "method": {"name": "r²SCAN", "program": "dft", "known_error": "On compounds of Ce, Yb and the actinides in our tests, it told rightly whether a magnet has a net moment or is an antiferromagnet in 29 of 41, and gave moments to 30 of 43 that have no magnetic order."}, "notes": ["The moments are spins alone, and a site's is that within a sphere whose radius is about 0.4 of its atom's shortest bond.", "r²SCAN leaves the 4f electron of trivalent Ce at the Fermi level, which can make an insulator a metal. A partly filled 4f shell has several states in r²SCAN, and a calculation can end in one that is up to 0.1 eV per atom above the lowest.", "r²SCAN can give a metal moments that are too large, or that the real one lacks, and can choose the wrong order.", "The moment on Ce is the spin alone, without the orbital moment, which opposes the spin and is usually larger."], "caution": "Some of these results are doubtful; see the notes after them.", "values": {"magnetic_order": "antiferromagnetic", "kind_of_order_is_decided_in_this_method": true, "net_moment_μB_per_formula_unit": 0.0, "site_moments_μB": {"Ce": [0.95, -0.95]}, "list_of_orders": [{"order": "the ground state's order (spins opposed in all of the Ce–Ce pairs at 3.89 Å, half at 4.05 Å and all at 4.59 Å)", "energy_meV_per_magnetic_atom": -18.9}, {"order": "spins opposed in all of the Ce–Ce pairs at 3.89 Å, half at 4.05 Å and half at 4.59 Å", "energy_meV_per_magnetic_atom": -17.5}, {"order": "spins opposed in none of the Ce–Ce pairs at 3.89 Å, none at 4.05 Å and half at 4.59 Å", "energy_meV_per_magnetic_atom": -14.5}, {"order": "spins opposed in none of the Ce–Ce pairs at 3.89 Å, none at 4.05 Å and all at 4.59 Å", "energy_meV_per_magnetic_atom": -12.7}, {"order": "parallel spins", "energy_meV_per_magnetic_atom": 0}]}, "structure": {"cell": {"a": 7.781, "b": 3.877, "c": 10.629}, "sites": [["Li", "4c", 0.0045, 0.25, 0.109], ["Ce", "4c", 0.3632, 0.25, 0.8653], ["Si", "4c", 0.2707, 0.25, 0.5734], ["Si", "4c", 0.3336, 0.25, 0.1792]], "relaxed_in": "r²SCAN", "starting_structure": "a calculated one from the Materials Project"}, "ground_state": {"method": "r²SCAN", "program": "dft", "energy_above_hull_meV_per_atom": 0}, "notes_on_the_results": {"notes": ["By their coarse meshes of k-points, the list's energies can be several meV off.", "Spins are opposed in all of the Ce–Ce pairs at 3.88 Å and in half at 4.06 Å. The spins form alternating (210) layers, 2.7 Å apart.", "This is the lowest state found from 11 collinear starts. The list's distances and energies, per Ce, are from rougher runs with fewer k-points, on the structure relaxed from parallel spins. With the two compared states relaxed and with the full k-points, this state lies 21 meV per Ce below parallel spins. The list leaves out further states, from −10.1 up."]}}